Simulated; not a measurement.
{"formula": "CaFeOSe", "space_group": "Pnma", "property": "refractive index and optical absorption", "method": {"name": "r²SCAN by independent particles, moved to HSE06's gap, without excitons, local fields, phonons or spin–orbit coupling", "program": "dft", "known_error": "We have no test on magnets, and in our tests on 54 other crystals with direct gaps over 1.2 eV, it missed the refractive index measured below the gap by 3% on average."}, "notes": ["The onsets share the error of HSE06's gap. In our tests on 44 magnetic insulators of 3d metals, HSE06 missed the measured gap, mostly an edge of absorption, by 0.7 eV on average, and was usually too wide.", "Coordinates of k are in the reciprocal axes of the conventional cell.", "The remaining notes are on the crystal's structure and ground state.", "r²SCAN can choose the wrong magnetic order, or give one to a crystal that really has none.", "r²SCAN puts the magnetic metals Cr, Fe and Co too low in energy beside many of their compounds, so this crystal's energy above the hull may be too high."], "caution": "Some of these results are doubtful; see the notes after them.", "structure": {"cell": {"a": 5.897, "b": 3.91, "c": 13.034}, "sites": [["Ca", "4c", 0.2467, 0.25, 0.0818], ["Fe", "4c", 0.1137, 0.25, 0.7928], ["O", "4c", 0.2995, 0.25, 0.6751], ["Se", "4c", 0.2432, 0.25, 0.4029]], "relaxed_in": "r²SCAN", "starting_structure": "a calculated one from the Materials Project"}, "values": {"refractive_index_at_long_wavelengths": 2.19, "electronic_permittivity": 4.79, "refractive_index_at_589_nm": 2.28, "refractive_index_at_589_nm_by_polarisation": {"along a": 2.26, "along b": 2.37, "along c": 2.22}, "birefringence_at_long_wavelengths": 0.118, "birefringence_at_589_nm": 0.152, "abbe_number": 15, "onset_of_direct_absorption_at_1_per_μm_eV": 3.1, "onset_above_band_gap_eV": 0.05, "onset_of_direct_absorption_at_10_per_μm_eV": 3.31, "direct_absorption_at_589_nm_per_μm": 0, "efficiency_of_an_ideal_solar_cell_0.5_μm_thick_by_direct_absorption_percent": 3.3}, "measured": ["The measured optical gap is 1.83 eV, taking the gap as indirect, at room temperature, by optical absorption, on a single crystal, taken here to be of the form with space group Pnma (Han et al., arXiv:1606.08000, 2016).", "A measured optical gap includes the effect of vibrations, which usually narrow it, by as much as 1 eV in the widest gaps. The exciton's binding lowers it too, and only some calculations include that. It can lie above a calculated one where the gap is indirect or forbidden, or where it is read from a Tauc plot, which depends on the kind of transition that is assumed."], "ground_state": {"method": "r²SCAN", "program": "dft", "energy_above_hull_meV_per_atom": 45, "magnetic_order": "antiferromagnetic"}, "notes_on_the_results": {"notes": ["Every transition is moved up by 1.75 eV, which makes the least direct gap 3.10 eV, as in HSE06. The band gap in HSE06 is 3.05 eV, and without phonons nothing is absorbed between the two.", "The transition across r²SCAN's least direct gap, at the zone-boundary point k = (0, 0.5, 0.5), is weak: its Kane energy 2|p|²/m is 0.07 eV, as a mean over polarisations (0.00 along a, 0.19 along b and 0.01 along c). Several states lie at each end, and the Kane energy is summed over those at one end. The first transition at that point whose mean Kane energy is 1 eV or more lies 1.89 eV higher.", "The polarisations' onsets lie close together: their spread, from where one reaches 1 per μm to where all do, is 0.08 eV.", "Up to 10 eV, the mean ε₂, smoothed, has peaks of 1.5 at 3.4 eV, 1.7 at 3.8 eV, 6.2 at 6.7 eV and 5.8 at 8.8 eV.", "Sunlight (AM1.5G) offers 1.6 mA/cm² above the band gap of 3.05 eV, of which a film 500 nm thick on a mirror, with no reflection at its front, absorbs 1.3 by direct transitions. With only the radiative loss of a perfect absorber with that gap, a film's efficiency would be 3.3%. That is as uncertain as the absorption near the edge.", "The shift exceeds the gap that it corrects, so the strength of the absorption near the edge is uncertain. Where that absorption is strong, the index is uncertain too, even at long wavelengths. In a magnet one shift for all transitions is crude, and those within an ion's own shell, which colour many such crystals, are missing.", "The remaining notes are on the crystal's structure and ground state.", "Without a U, the gap in r²SCAN of a compound with moments on an open d shell can be several times too narrow."]}, "run_times": {"this_property": ["HSE06 single point with band energies (16 atoms, 24 k-points, bands at 6 k-points, spin-polarised): 1.9 min on 16 vCPUs (AMD EPYC).", "r²SCAN single point with independent-particle optics, 2 runs (16 atoms, 140 k-points, spin-polarised): 77 s (1 k-point for the optics, 63 empty bands) and 12 min (99 empty bands) on 16 vCPUs (AMD EPYC).", "Together these used 4.0 vCPU-hours."]}}